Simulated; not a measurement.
{"property": "capture of carriers at a defect's level", "host": "α-Al₂O₃", "formula": "Al2O3", "space_group": "R-3c", "defect": "Sb on a site of Al", "symbol": "Sb_Al", "level": "(+1/0)", "series": ["Capture at the levels of Sb_Al in α-Al₂O₃", "Capture at the (+1/0) level of Sb_Al in α-Al₂O₃, alone and with a neighbouring defect", "Capture at the (+1/0) level of defects on a site of Al in α-Al₂O₃", "Capture at the (+1/0) level of Sb on a cation's site, in several hosts"], "method": "Every value is calculated by DFT, and not measured, in our plane-wave PAW DFT code. Each is under its method's name: the screened hybrid HSE06; DD-r²SCAN, which is r²SCAN with a share of 1/ε∞ = 0.322 of unscreened exact exchange; the middle-range hybrid HISS; or plain r²SCAN, whose gap is too narrow. The cell has 190 sites, on r²SCAN's lattice, with one mean-value k-point and smooth cutoffs centred on 510 eV (HSE06 and HISS) and 540 eV (DD-r²SCAN and r²SCAN). Each charge's start came from a search of many sites, shapes and spins in r²SCAN and HSE06. HSE06 relaxed those starts. To find two states that a downhill path joins, one charge's structure is then given the other charge and relaxed. Each method relaxed both states at those spins, and followed each along the line through the minima, with closed shells kept unpolarised. Lower electronic states were searched for at both minima's structures, and not at the other points. The points take a looser SCF tolerance than the default, which moved a test's energy by under 0.2 meV. Where the carrier leaves its orbital on the defect, the difference of the two curves is extended as a straight line. Levels have Kumagai and Oba's correction (Phys. Rev. B 89, 195205), and count from that method's own band edges. The ions beyond the cell are added, as a second vibration that a point charge displaces, to the relaxation energies, Huang–Rhys factors, light, barriers and cross-sections. Cross-sections follow Alkauskas, Yan and Van de Walle (Phys. Rev. B 90, 075202), on each method's anharmonic curves. All take HSE06's electron–phonon coupling with the bands within 26 meV of the edge, uncorrected for the cell's charge, and a point charge's Sommerfeld factor at HSE06's harmonic mean mass. That analysis is by our own code. There is no spin–orbit coupling, dispersion term, vibrational entropy or narrowing of the gap by vibrations.", "lab_check": {"result": "This kind missed most of the marks that were set before it was compared with measurements. Only its levels passed. The figures are HSE06's, mostly for Si, Ge and GaN, and no gate oxide or silicon nitride was checked.", "levels": "Passed in HSE06 and DD-r²SCAN, and missed in the other two. 55 of 57 were found, and missed by 0.13 eV on average (10% of the gap), and by up to 0.67. DD-r²SCAN's missed by 0.13, HISS's by 0.18 and r²SCAN's by 0.28. Differences within a host missed by 0.14 eV, which is 90% of their mean size, though those over 0.2 eV had the right sign in 93% of pairs. The only three in oxides (Ga₂O₃ and ZnO) were all about 0.4 eV too shallow (34 to 71% of their depth). HSE06's gaps of GaN and AlN are 8% too narrow, and the other hybrids' 5 to 16% too wide. Oxides' gaps may be further off.", "relaxation_energies": "Missed. 20 were too large by 0.17 eV on average (53% of the measured mean), as an offset and not a factor, and the other hybrids' were larger still. In GaN about 0.07 eV of that comes from how the measured ones are defined. Changes within a host were good to 28%, and those over 0.1 eV had the right sign in 96% of pairs. Ten phonon energies were 37% too low, largely as they leave out the ions beyond the cell.", "light": "Missed. All 16 energies were too low, by 0.45 eV on average (17%; DD-r²SCAN's missed by 12% and HISS's by 11%) and by up to 1.3 in ZnO, though changes over 0.2 eV within a host all had the right sign. Ten widths in GaN were within 11% on average, but their order was unreliable.", "cross_sections": "Missed badly. 30 of 44 got a value. The 16 that release under three times their relaxation energy were off by a median factor of 10, and by up to 10⁵. The other 14 were off by a median factor of about 6,000, and by up to 10¹⁰ or more, nearly all too low, as were all 7 at attractive centres.", "barriers": "Missed. The cross-sections' own had a value for only 11, which missed by 0.02 eV on average, or as much as their size. Of the 16 classical barriers on the curves, 8 were under 0.1 eV, and the rest were 0.12 to 2.3 eV. So a high barrier or a small cross-section here doesn't show that the real capture is slow."}, "known_error": "A random sample, of 69 levels of 25 defects, was repeated in HSE06 in a cell about twice as large, at one k-point. In gaps over 2 eV the levels moved by 0.3% of the gap on average, the relaxation energies by 1.5% of their mean and the barriers by 5% of theirs. In narrower gaps those were 1.3%, 7% and 27%, the last mostly in a few cases. Cross-sections typically moved under twofold, but at worst by over 10⁵ (in Ge). By the later, fuller set of those repeats, about one in nine distances between the minima, and one in seven Huang–Rhys factors, moved by 10% or more. Searching 26 crossings in all coordinates changed their barriers by about 20% of their mean, and lowered 5 by over 0.1 eV. In a small cell, VASP's HSE06 repeated 172 sums of the two relaxation energies to 0.3% of their mean in the wider gaps, and to 0.5% in the narrower. In one more it ended in another electronic state, and was 55% higher. A barrier that rests on an extended curve is rough. Searching 47 defects again, with three times the random moves, found a state that was over 0.1 eV lower at 5 of their 154 stable charges (3%), all in oxides.", "definitions": "Q is the mass-weighted distance along the straight line from the higher charge's minimum (x = 0) to the lower's (x = 1). A charge's relaxation energy is its energy at the other's structure above its own minimum. Its phonon energy is from the cell's curvature along Q about that minimum, and its Huang–Rhys factor counts the phonons in its relaxation. A barrier on the curves is the least classical energy at which the two states meet, with the carrier at its band's edge. Tunnelling or a crossing off the line can make a real activation energy far lower, and a repulsive centre's field adds to it. Marcus's is (released − λ)²/4λ, for the mean relaxation energy λ, where the two are within twofold. A capture is inverted if it releases more than the final charge's relaxation energy. Light's energies are vertical ones, between the level and that band's edge. They're given where they lie in the gap and both charges keep the carrier on the defect, and don't show that it glows. A width is at half height, for a Gaussian. It takes one vibration along the line for all those in the cell, and so is narrower than they would give wherever soft and stiff ones both take part. A cross-section is for direct capture by many phonons alone, into one final structure, and is the coefficient over √(3kT/m), with the density-of-states mass. It leaves out capture through excited or hydrogen-like states, other vibrations, Auger capture and light, so a real one can be far larger. The carrier is taken to be in its band, though many oxides trap holes by themselves. A host's atom between the sites, with an empty site beside it, has sometimes just swung aside by about 1 Å, with its bonds whole. A small v is a vacancy.", "notes_with_values_in_HSE06_unless_they_name_another_method": ["Some of these results are doubtful; see the notes after them."], "band_gap_eV": {"HSE06": 8.11, "DD-r²SCAN": 10.15, "HISS": 9.45, "r²SCAN": 7.15}, "level_above_valence_band_eV": {"HSE06": 4.06, "DD-r²SCAN": 5.26, "HISS": 4.77, "r²SCAN": 3.32}, "distance_between_the_minima_u½Å": {"HSE06": 2.04, "DD-r²SCAN": 1.96, "HISS": 2.01, "r²SCAN": 2.02}, "longest_move_of_an_atom_Å": {"HSE06": 0.14, "DD-r²SCAN": 0.14, "HISS": 0.14, "r²SCAN": 0.14}, "part_of_each_relaxation_energy_from_ions_beyond_the_cell_eV": 0.39, "states": [{"charge": 1, "net_spin_μB": 1, "structure_in_HSE06": "One Sb lies on a 6-fold site of Al, with 6 O at 2.03 to 2.11 Å.", "relaxation_energy_eV": {"HSE06": 1.43, "DD-r²SCAN": 1.54, "HISS": 1.57, "r²SCAN": 1.37}, "phonon_energy_meV": {"HSE06": 47, "DD-r²SCAN": 52, "HISS": 51, "r²SCAN": 46}, "Huang_Rhys_factor": {"HSE06": 26.0, "DD-r²SCAN": 26.0, "HISS": 26.0, "r²SCAN": 25.0}}, {"charge": 0, "net_spin_μB": 0, "structure_in_HSE06": "One Sb lies on a 6-fold site of Al, with 6 O at 2.12 to 2.24 Å.", "relaxation_energy_eV": {"HSE06": 1.56, "DD-r²SCAN": 1.68, "HISS": 1.71, "r²SCAN": 1.5}, "phonon_energy_meV": {"HSE06": 47, "DD-r²SCAN": 52, "HISS": 51, "r²SCAN": 47}, "Huang_Rhys_factor": {"HSE06": 28.0, "DD-r²SCAN": 29.0, "HISS": 30.0, "r²SCAN": 27.0}}], "electron_capture": {"reaction": "Sb_Al(+1) + e⁻ → Sb_Al(0)", "centre": "attractive", "energy_released_eV": {"HSE06": 4.06, "DD-r²SCAN": 4.89, "HISS": 4.68, "r²SCAN": 3.83}, "barrier_rests_on_an_extended_curve_in": "HSE06", "Marcus's_barrier_eV": {"HSE06": 1.09, "DD-r²SCAN": 1.66, "HISS": 1.41, "r²SCAN": 1.0}, "emitted_light_eV": {"HSE06": 2.49, "DD-r²SCAN": 3.2, "HISS": 2.96, "r²SCAN": 2.33}, "its_width_at_0_K_eV": {"HSE06": 0.75, "DD-r²SCAN": 0.8, "HISS": 0.8, "r²SCAN": 0.74}, "absorbed_light_that_frees_the_carrier_eV": {"HSE06": 5.49, "DD-r²SCAN": 6.43, "HISS": 6.24, "r²SCAN": 5.2}, "doubts_on_the_cross_section": "An attractive centre often captures much faster through its hydrogen-like states.", "direct_multiphonon_cross_section_at_300_K_cm²": {"HSE06": 3.3e-21, "DD-r²SCAN": 1.4e-24, "HISS": 4.7e-23, "r²SCAN": 1.5e-20}, "its_range_among_the_hybrids_in_decades": 3.4, "in_HSE06": {"coupling_eV_per_u½Å": 0.059, "coupling_taken_at": "Sb_Al(0)", "Sommerfeld_factor_at_300_K": 10.0, "coefficient_at_300_K_cm³_per_s": 6.2e-14, "cross_section_cm²": {"150 K": 1e-21, "450 K": 2.2e-20}, "its_activation_energy_near_300_K_eV": 0.09}}, "hole_capture": {"reaction": "Sb_Al(0) + h⁺ → Sb_Al(+1)", "centre": "neutral", "energy_released_eV": {"HSE06": 4.06, "DD-r²SCAN": 5.26, "HISS": 4.77, "r²SCAN": 3.32}, "barrier_on_the_curves_eV": {"DD-r²SCAN": "over 2.5"}, "Marcus's_barrier_eV": {"HSE06": 1.09, "DD-r²SCAN": 2.06, "HISS": 1.49, "r²SCAN": 0.62}, "emitted_light_eV": {"HSE06": 2.62, "DD-r²SCAN": 3.72, "HISS": 3.2, "r²SCAN": 1.95}, "its_width_at_0_K_eV": {"HSE06": 0.69, "DD-r²SCAN": 0.72, "HISS": 0.72, "r²SCAN": 0.67}, "absorbed_light_that_frees_the_carrier_eV": {"HSE06": 5.62, "DD-r²SCAN": 6.95, "HISS": 6.48, "r²SCAN": 4.82}, "direct_multiphonon_cross_section_at_300_K_cm²": {"HSE06": "under 1e-24", "DD-r²SCAN": "under 1e-24", "HISS": "under 1e-24", "r²SCAN": 2.5e-21}, "in_HSE06": {"coupling_eV_per_u½Å": 0.018, "coupling_taken_at": "Sb_Al(+1)", "Sommerfeld_factor_at_300_K": 1.0}}, "agreement_between_methods": {"the_level_lies": {"in the gap's upper half": "HSE06, DD-r²SCAN and HISS", "in the gap's lower half": "r²SCAN"}, "the_lower_barrier_on_the_curves_is": {"the electron's": "HSE06, DD-r²SCAN and HISS", "neither, within 0.05 eV or both too high": "r²SCAN"}, "the_electron's_capture_is": {"inverted": "HSE06, DD-r²SCAN, HISS and r²SCAN"}, "the_hole's_capture_is": {"inverted": "HSE06, DD-r²SCAN, HISS and r²SCAN"}, "range_of_λ_among_the_hybrids_as_percent_of_its_mean": 9}, "atoms_in_HSE06": {"orbital_that_takes_the_carrier": "By Löwdin's projections at x = 0.5 and one k-point, which can make like atoms differ, it has 38% on Sb1 (mostly s), 13% on O1 (mostly p), 13% on O3 (mostly p) and 13% on O2 (mostly p), and 1% on the half of the atoms that is furthest from the defect.", "bonds_and_near_distances_that_change_most_Å_from_+1_to_0": ["O5–Sb1 2.105 → 2.238", "O6–Sb1 2.105 → 2.238", "O4–Sb1 2.105 → 2.237", "O3–Sb1 2.034 → 2.119", "O1–Sb1 2.034 → 2.119", "O2–Sb1 2.034 → 2.119"], "columns": "atom | place at x = 0, in Å from the defect's middle | move to x = 1, in Å | moments at x = 0 and 1, in μB | Bader charges likewise", "nearest_atoms": ["Sb1 | 0.00 0.00 0.00 | 0.00 0.00 -0.14 | 0.32 0.00 | 2.54 2.08", "O1 | -0.86 -1.70 -0.72 | -0.06 -0.12 0.00 | 0.15 0.00 | -1.57 -1.65", "O2 | 1.90 0.10 -0.72 | 0.14 0.01 0.00 | 0.15 0.00 | -1.57 -1.65", "O3 | -1.04 1.60 -0.72 | -0.08 0.11 0.00 | 0.15 0.00 | -1.57 -1.65", "O4 | 0.71 -1.31 1.48 | 0.01 -0.02 0.02 | 0.04 0.00 | -1.60 -1.64", "O5 | 0.78 1.27 1.48 | 0.01 0.02 0.02 | 0.04 0.00 | -1.60 -1.64", "O6 | -1.49 0.04 1.48 | -0.02 0.00 0.02 | 0.04 0.00 | -1.60 -1.64"]}, "curves_in_HSE06": {"columns": "x | Q in u½Å | the cell's energy in eV above its own minimum, of Sb_Al(+1) | of Sb_Al(0). Brackets mark a point that the curve leaves out, as one charge's electrons are changing their state there or before it, and a dash one that wasn't obtained.", "points": ["-1.48 | -3.03 | 2.580 | (6.556)", "-1.09 | -2.23 | 1.401 | (4.991)", "-0.72 | -1.48 | 0.606 | 3.482", "-0.36 | -0.73 | 0.147 | 2.174", "0.00 | 0.00 | 0.000 | 1.168", "0.25 | 0.51 | 0.069 | 0.651", "0.50 | 1.02 | 0.271 | 0.286", "0.75 | 1.53 | 0.597 | 0.070", "1.00 | 2.04 | 1.039 | 0.000", "1.35 | 2.76 | 1.838 | 0.134", "1.74 | 3.56 | 2.955 | 0.589", "2.16 | 4.41 | 4.346 | 1.387", "2.61 | 5.34 | 6.048 | 2.583"]}, "host_crystal": {"primitive_cell_Å": ["-4.7596 0.0000 0.0000", "2.3798 -4.1219 0.0000", "-2.3798 1.3740 4.3321"], "supercell_matrix": [[-2, -3, -1], [0, 2, -1], [3, 0, -1]], "nearest_image_Å": 12.7, "means_over_directions_in_r²SCAN": {"optical_permittivity": 3.1, "static_permittivity": 10.1, "mean_longitudinal_optical_phonon_meV": 108}, "masses_of_one_band_and_valley_in_HSE06": {"electron": {"density_of_states": 0.38, "harmonic_mean": 0.38}, "hole": {"density_of_states": 2.1, "harmonic_mean": 0.9}}}, "notes_on_the_results": {"notes_with_values_in_HSE06_unless_they_name_another_method": ["Sb_Al(+1) is never the lowest charge (a negative U), by at least 0.15 eV: +2 and 0 are equal at 4.21 eV from the valence band's edge."]}, "run_times": ["HSE06 relaxation and search for lower electronic states in our DFT code, 3 runs (190 atoms): 20 to 27 s each on one H200.", "HSE06 in our DFT code: both charges' relaxations, the points of both curves, and the searches for lower electronic states (190 atoms): 148 s on one H200.", "HSE06 relaxation of the perfect supercell, and band edges in the primitive cell, in our DFT code (190 atoms): 22 s on one H200.", "HSE06 electron–phonon couplings with the band edges in our DFT code (190 atoms): 104 s on one H200.", "DD-r²SCAN in our DFT code: both charges' relaxations, the points of both curves, and the searches for lower electronic states (190 atoms): 166 s on one H200.", "DD-r²SCAN relaxation of the perfect supercell, and band edges in the primitive cell, in our DFT code (190 atoms): 14 s on one H200.", "HISS in our DFT code: both charges' relaxations, the points of both curves, and the searches for lower electronic states (190 atoms): 187 s on one H200.", "HISS relaxation of the perfect supercell, and band edges in the primitive cell, in our DFT code (190 atoms): 28 s on one H200.", "r²SCAN in our DFT code: both charges' relaxations, the points of both curves, and the searches for lower electronic states (190 atoms): 602 s on 32 vCPUs (AMD EPYC).", "r²SCAN relaxation of the perfect supercell, and band edges in the primitive cell, in our DFT code (190 atoms): 12 s on 32 vCPUs (AMD EPYC)."]}